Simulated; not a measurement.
{"formula": "Cu2MnSnTe4", "space_group": "I-42m", "property": "orbital make-up of the electronic states", "method": {"name": "r²SCAN+rVV10, with Löwdin's projections of the states", "program": "our DFT code", "known_error": "In our tests on 61 crystals, our DFT code and VASP agreed within 0.05 eV on a centre and 1 point on a share nine times in ten, but another choice of orbitals often changes a share by 10 to 60% of itself, and typically moves a centre by 0.1 eV, or by 0.3 for an early metal's d and 0.7 for a metal's p."}, "notes": ["Our DFT code projects the states on free atoms' orbitals, made orthogonal by Löwdin's method, and our own script averages over energy, so counts and shares are approximate.", "A shell's centre is the mean energy of the middle 80% of its filled states, over all its element's atoms, and its marks are the means around their 10% and 90% points. Its count includes its share of the bonds, so a formally empty shell has one too.", "Energies are from the valence-band top, and states are counted down to −12 eV, or −17 for Sn 5s, Sn 5p, Te 5s and Te 5p. A shell may have gaps between its marks, so its centre is a mean and needn't be a level. Weight in a distant band can pull a mark far out, and the centre too.", "The shares of the highest filled and the lowest empty state are means over any states that are degenerate with them. Those within 0.3 eV can differ, since a flatter band nearby can outweigh that state.", "The rest of the states lies in shells that aren't named, such as most elements' outer s, or in no orbital, as between the atoms. Most metals' empty p shells aren't projected on, so their neighbours' counts and shares take in part of that weight.", "These states are calculated without spin–orbit coupling, which would split Sn 5p and Te 5p, and could mix or swap the make-up of the band edges.", "The remaining notes are on the crystal's structure and ground state.", "The ground state's band edges weren't searched for again with spin–orbit coupling, so its gap with that may be too wide. The ground state's two gaps alone don't show whether spin–orbit coupling has inverted the bands.", "r²SCAN+rVV10 can choose the wrong magnetic order, or give one to a crystal that really has none."], "caution": "The crystal's structure or ground state is in some doubt; see the notes after the results.", "structure": {"cell": {"a": 6.143, "c": 12.247}, "sites": [["Cu", "4d", 0, 0.5, 0.25], ["Mn", "2a", 0, 0, 0], ["Sn", "2b", 0, 0, 0.5], ["Te", "8i", 0.2443, 0.2443, 0.1387]], "relaxed_in": "r²SCAN+rVV10", "starting_structure": "a calculated one from the Materials Project"}, "values": {"filled_shells": {"Cu 3d": {"electrons_per_atom": 9.8, "centre_eV": -2.33, "lower_mark_eV": -3.5, "upper_mark_eV": -1.2}, "Mn 3d": {"electrons_per_atom": 5.4, "centre_eV": -3.6, "lower_mark_eV": -4.5, "upper_mark_eV": -1.9}, "Sn 5s": {"electrons_per_atom": 1.4, "centre_eV": -8.31, "lower_mark_eV": -12.4, "upper_mark_eV": -4.8}, "Sn 5p": {"electrons_per_atom": 2.2, "centre_eV": null, "lower_mark_eV": null, "upper_mark_eV": -1.6}, "Te 5s": {"electrons_per_atom": 1.8, "centre_eV": -11.74, "lower_mark_eV": -12.4, "upper_mark_eV": -8.1}, "Te 5p": {"electrons_per_atom": 4.6, "centre_eV": -3.23, "lower_mark_eV": -5.3, "upper_mark_eV": -0.9}}, "shares_within_0.3_eV_of_the_valence_band_top_percent": {"Te 5p": 58, "Cu 3d": 27, "Mn 3d": 9, "Sn 5p": 2, "Te 5s": 1, "the rest": 4}, "shares_within_0.3_eV_of_the_conduction_band_bottom_percent": {"Te 5p": 47, "Sn 5s": 19, "Mn 3d": 17, "Cu 3d": 6, "Te 5s": 2, "Sn 5p": 1, "the rest": 7}, "shares_of_the_highest_filled_state_percent": {"Te 5p": 58, "Cu 3d": 26, "Mn 3d": 10, "Te 5s": 2, "Sn 5p": 1, "the rest": 3}, "shares_of_the_lowest_empty_state_percent": {"Te 5p": 39, "Sn 5s": 22, "Mn 3d": 14, "Te 5s": 10, "Cu 3d": 3, "the rest": 12}}, "ground_state": {"method": "r²SCAN+rVV10", "program": "our DFT code", "energy_above_hull_meV_per_atom": 23, "magnetic_order": "antiferromagnetic"}, "notes_on_the_results": {"notes": ["Part of Sn 5p lies far down, among the s bands, which pull its lower mark down to −11.7 eV, and can pull its centre too, which comes out at −4.68 eV, so neither is given as a value.", "The remaining notes are on the crystal's structure and ground state.", "Calculated moments can open a gap as narrow as this crystal's in one that is really a metal, as r²SCAN's do in TaSe₂, though a real gap may also be wider."]}, "run_times": {"this_property": ["Our DFT code, r²SCAN+rVV10 single point with density of states (16 atoms, 6×6×6 k-mesh, 10×10×10 k-mesh for the density of states, spin-polarised): 5.7 min on 16 vCPUs (AMD EPYC)."]}}